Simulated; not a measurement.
{"formula": "Bi2Se3", "space_group": "R-3m", "property": "a dopant's or impurity's charge states, levels and formation energy", "of": {"defect": "Mo on Bi's site"}, "series": ["Guests on Bi's site in Bi2Se3 (R-3m)", "Mo on Bi's site in different crystals"], "results": {"r²SCAN+rVV10": {"method": {"name": "r²SCAN+rVV10 supercell at one k-point, searched from several starting structures in PBEsol, corrected for its size, and set against HSE06's band edges, with the energies of the states that are stable or nearly so from a larger supercell of 95 atoms at four k-points", "program": "VASP 6.6.1 for the supercells and the alignment of the band edges, and our DFT code for the host's permittivities, gap in HSE06 and competing phases, with our own scripts for the search, the relaxations and the size correction", "known_error": "As it's run here, against 33 measured levels of 4d and 5d metals on a site (21 in Si or Ge), this method was 0.18 eV off on average, or 14% of the gap (35% at worst), and mostly too high, where guessing mid-gap is 26% off. Any that it didn't find in the gap (5) count as at its edge. That passed our mark. For impurities of all sorts it missed our pass mark in Ge, since it lacked over a fifth of the levels and it often mistook the change from one guest to another: 29 levels were 24% of the gap off on average, and mostly too high. The tests of the method as it's run here weren't blind: the calculation, and our rules for which values count, were refined after results on those cases had been seen, though nothing was fitted to them. Formation energies were checked only for 8 interstitial 3d metals in Si, and were 0.43 eV (16%) from measured ones on average, and mostly too low.", "formation_energies": "They are VASP's, all lowered by 0.04 eV, which is our DFT code's difference from it on single points at a charge of 0, each with its own elements. That is because VASP's PAW files here are lighter."}, "values": {"host_band_gap_in_HSE06_eV": 0.81, "stable_charges": [3, 2, 1, 0], "transition_levels": [{"charges": "+3/+2", "above_valence_band_eV": 0.08, "below_conduction_band_eV": 0.72}, {"charges": "+2/+1", "above_valence_band_eV": 0.1, "below_conduction_band_eV": 0.71}, {"charges": "+1/0", "above_valence_band_eV": 0.22, "below_conduction_band_eV": 0.59}], "formation_energy_with_fermi_level_at_valence_band_top_eV": {"+3": 0.9, "+2": 0.99, "+1": 1.09, "0": 1.31}, "formation_energy_with_fermi_level_in_mid_gap_eV": 1.31, "growth_for_these_energies": {"favours_the_defect": "most", "chemical_potentials_from_elements_at_0_K_eV": {"Mo": -0.8, "Bi": 0.0}, "in_equilibrium_with": ["elemental Bi", "solid MoSe₂ from the Materials Project"]}, "unpaired_electrons": {"+3": 0, "+2": 1, "+1": 2, "0": 3}, "capture_of_a_carrier": {"check_of_the_relaxation_energy": {"method": "r²SCAN+rVV10 in VASP, on its own structures, corrected for each cell's size", "in_the_first_supercell_at_one_k_point_eV": 0.19, "in_95_atoms_with_four_k_points_eV": 0.16}, "charge_before": 1, "captures": "electron", "zero_phonon_line_eV": 0.59, "relaxation_energy_eV": 0.19, "mean_phonon_energy_meV": 18, "huang_rhys_factor": 10.4, "classical_barrier_to_nonradiative_capture_eV": 0.22, "emission_peak_if_radiative_eV": 0.4, "emission_width_at_300_K_eV": 0.24}}, "bader_charges": {"method": "Bader's partition of r²SCAN+rVV10's density in our DFT code, on VASP's structures and spins, in units of e. They are usually much smaller than formal charges.", "by_the_cell's_charge": {"+3": {"guest": 1.42, "atom_that_it_replaces": 1.11, "nearest_neighbours": [{"element": "Se", "count": 6, "mean_charge": -0.68, "in_the_perfect_crystal": -0.78}]}, "+2": {"guest": 1.37, "atom_that_it_replaces": 1.11, "nearest_neighbours": [{"element": "Se", "count": 6, "mean_charge": -0.72, "in_the_perfect_crystal": -0.78}]}, "+1": {"guest": 1.32, "atom_that_it_replaces": 1.11, "nearest_neighbours": [{"element": "Se", "count": 6, "mean_charge": -0.76, "in_the_perfect_crystal": -0.78}]}, "0": {"guest": 1.22, "atom_that_it_replaces": 1.11, "nearest_neighbours": [{"element": "Se", "count": 6, "mean_charge": -0.79, "in_the_perfect_crystal": -0.78}]}}}, "second_code": {"method": "Our DFT code repeated the stable states in r²SCAN+rVV10 as single points on VASP's structures and spins, with its own PAW files and its own energies of the elements. It then searched each for a lower electronic state, with the spin free and the atoms held. The structures, the band edges, any change in a larger supercell and any hydrogen-like estimate are taken from the first calculation, so those aren't checked.", "levels_above_valence_band": {"(+3/+2)": {"VASP_eV": 0.08, "dft_eV": 0.08, "difference_as_percent_of_the_gap": -0.7}, "(+2/+1)": {"VASP_eV": 0.1, "dft_eV": 0.09, "difference_as_percent_of_the_gap": -1.5}, "(+1/0)": {"VASP_eV": 0.22, "dft_eV": 0.21, "difference_as_percent_of_the_gap": -0.6}}, "formation_energy_from_the_elements_in_mid_gap": {"VASP_eV": 0.55, "dft_eV": 0.51, "difference_as_percent": -8.0}, "search_by_charge": {"+3": "It found no state more than 0.05 eV lower.", "+2": "It found no state more than 0.05 eV lower.", "+1": "It found no state more than 0.05 eV lower.", "0": "It found no state more than 0.05 eV lower."}}, "g0w0": {"method": "Our DFT code ran G₀W₀ from r²SCAN, without spin–orbit coupling, on the host's own cell, with a k-mesh of 7×7×3, and on the defect's closed shells, with the supercell's 50 sites and one k-point. A closed shell's quasiparticle gives the level with the atoms held, and our own code corrects that for the cell's size, taking its charge as a point. VASP's energy of the relaxation that follows is added where an electron leaves, and subtracted where one arrives. A level that takes several electrons at once is the mean of its steps. These levels weren't converged in the cell's size or checked against measurements, and a d or f level can depend strongly on the functional from which G₀W₀ starts.", "host's_gap_eV": 0.81, "levels": {"(+3/+2)": {"r²SCAN+rVV10's_level_as_percent_of_HSE06's_gap": 10, "G₀W₀'s_level_above_its_valence_band_eV": 0.18, "as_percent_of_its_gap": 23, "steps": [{"from_charge": 3, "to_charge": 2, "G₀W₀'s_level_with_the_atoms_held_eV": 0.45, "r²SCAN+rVV10's_relaxation_energy_eV": 0.1, "change_in_a_larger_supercell_eV": -0.16}]}}}}, "HSE06": {"method": {"name": "HSE06 supercell at one k-point, with the atoms relaxed from where r²SCAN+rVV10 left them after a search in PBEsol, and corrected for its size, with r²SCAN+rVV10's changes of energy in a larger supercell of 95 atoms at four k-points", "program": "Our DFT code, after the semilocal runs in VASP 6.6.1, with our own scripts for the search, the relaxations and the size correction", "known_error": "As it's run here, against 33 measured levels of 4d and 5d metals on a site (21 in Si or Ge), this method was 0.12 eV off on average, or 10% of the gap (32% at worst), and mostly too high, where guessing mid-gap is 26% off. Any that it didn't find in the gap (6) count as at its edge. That passed our mark. For impurities of all sorts it missed our pass mark in Ge, since it lacked over a fifth of the levels and it often mistook the change from one guest to another: 30 levels were 24% of the gap off on average, and mostly too high. The tests of the method as it's run here weren't blind: the calculation, and our rules for which values count, were refined after results on those cases had been seen, though nothing was fitted to them."}, "values": {"host_band_gap_eV": 0.84, "stable_charges": [1, 0], "transition_levels": [{"charges": "+1/0", "above_valence_band_eV": 0.13, "below_conduction_band_eV": 0.7}]}}, "DD-RSH-CAM": {"method": {"name": "DD-RSH-CAM supercell at one k-point, with the atoms relaxed from where r²SCAN+rVV10 left them after a search in PBEsol, and corrected for its size, with r²SCAN+rVV10's changes of energy in a larger supercell of 95 atoms at four k-points", "program": "Our DFT code, after the semilocal runs in VASP 6.6.1, with our own scripts for the search, the relaxations and the size correction", "known_error": "As it's run here, against 31 measured levels of 4d and 5d metals on a site (21 in Si or Ge), this method was 0.17 eV off on average, or 13% of the gap (32% at worst), and mostly too high, where guessing mid-gap is 25% off. Any that it didn't find in the gap (6) count as at its edge. That passed our mark. It gave no value for 2 more. For impurities of all sorts it missed our pass mark in Ge, since it lacked over a fifth of the levels and it often mistook the change from one guest to another: 30 levels were 23% of the gap off on average, and mostly too high. The tests of the method as it's run here weren't blind: the calculation, and our rules for which values count, were refined after results on those cases had been seen, though nothing was fitted to them."}, "values": {"host_band_gap_eV": 0.75, "stable_charges": [0], "transition_levels": []}}}, "agreement": "The functionals r²SCAN+rVV10, HSE06 and DD-RSH-CAM disagree on whether this defect can turn positive (a donor level): in r²SCAN+rVV10 it is stable at a charge of +3, +2, +1 and 0; in HSE06 at +1 and 0; in DD-RSH-CAM at 0. A level counts here however deep it is, and needn't dope the crystal. The one level that can be compared is (+1/0): r²SCAN+rVV10 and HSE06 put it 27% and 15% of the way up their gaps, and differ by 12% of the gap. These results aren't independent: the hybrids start from r²SCAN+rVV10's structures and spins, or from each other's, and try no other charge, and r²SCAN+rVV10 takes HSE06's band edges.", "formation_energy_from_the_elements_in_mid_gap": {"about": "The guest comes from its element at 0 K, and any atom that it replaces returns to its own, so no compound limits their chemical potentials. The Fermi level is in the middle of HSE06's gap, and each method has its own lowest charge there. The elements have r²SCAN's structures and magnetic orders in each method, but for weak moments and moves worth under 0.05 eV, and any change that r²SCAN found in a larger supercell is added in each. Unless it's noted otherwise, the r²SCAN and rev-vdW-DF2 values are VASP's, shifted by our DFT code's difference from it on single points in r²SCAN. The HSE06 value comes from the same code and supercells as its levels, with no dispersion forces. The rev-vdW-DF2 value comes from single points in VASP on r²SCAN's structures and spins, at each charge within 0.5 eV of the lowest in r²SCAN. HSE06's and rev-vdW-DF2's formation energies haven't been checked against measurements. The charge in mid-gap is 0 in r²SCAN+rVV10, 0 in HSE06, +1 in rev-vdW-DF2. HSE06's value rests on elemental Mo, and a hybrid is poorly suited to a metal with partly filled d bands.", "r²SCAN+rVV10": {"program": "VASP, shifted towards our DFT code", "charge": 0, "energy_eV": 0.51}, "HSE06": {"program": "our DFT code", "charge": 0, "energy_eV": 0.09, "by_charge_with_fermi_level_at_valence_band_top_eV": {"+1": -0.04, "0": 0.09}}, "rev-vdW-DF2": {"program": "VASP, shifted towards our DFT code", "charge": 1, "energy_eV": 1.0}, "agreement": {"on_the_sign": "too near zero to tell", "spread_eV": 0.91, "spread_as_percent_of_the_mean_size": 171}}, "explaining_quantities": {"about": "These are for the first supercell, and the charges that came out stable, except those whose energy is only an estimate. Each functional relaxes from the last one's structure, and stops once it's predicted to gain under 8 meV more (16 in r²SCAN, after its first step), so distances may be a few hundredths of an Å off its own minimum, or still the last one's. One k-point can split bonds that should be equal, by as much as 6% for a soft centre in a narrow gap, and so a splitting of that size doesn't show a real distortion. A guest's move off its site may be false too. Orbitals are Kohn–Sham ones at the supercell's one k-point, which misses the band edges, and count from that functional's own valence-band top with no correction for the cell's charge, so they aren't transition levels. The nearest atoms needn't all be bonded.", "host_band_edges_on_r²SCAN+rVV10's_structure_with_the_mean_potentials_aligned": {"r²SCAN+rVV10": {"valence_band_top_eV": 0.0, "conduction_band_bottom_eV": 0.59}, "HSE06": {"valence_band_top_eV": -0.17, "conduction_band_bottom_eV": 0.64}}, "host_static_permittivity_in_r²SCAN_principal_values": [14.5, 81.7, 81.7], "r²SCAN+rVV10": {"moments_and_shares": "within VASP's atomic spheres", "nearest_atoms_of_the_replaced_atom_Å": {"Se": [2.84, 2.85, 2.86, 3.07, 3.07, 3.07]}, "by_charge": {"+3": {"nearest_atoms_Å": {"Se": [2.43, 2.44, 2.48, 2.69, 2.74, 2.74]}, "guest_off_its_site_Å": 0.05, "largest_move_of_a_host_atom_Å": 0.44, "the_cell's_moment_μB": 0, "highest_filled_orbital": {"eV": -0.35, "percent_on_the_guest": 2}, "lowest_empty_orbital": {"eV": 0.39, "percent_on_the_guest": 57}}, "+2": {"nearest_atoms_Å": {"Se": [2.48, 2.51, 2.52, 2.71, 2.74, 2.74]}, "guest_off_its_site_Å": 0.09, "largest_move_of_a_host_atom_Å": 0.4, "the_cell's_moment_μB": 1, "moment_on_the_guest_μB": 1.22, "highest_filled_orbital": {"eV": -0.04, "percent_on_the_guest": 44}, "lowest_empty_orbital": {"eV": 0.27, "percent_on_the_guest": 50}}, "+1": {"nearest_atoms_Å": {"Se": [2.56, 2.57, 2.64, 2.69, 2.7, 2.71]}, "guest_off_its_site_Å": 0.22, "largest_move_of_a_host_atom_Å": 0.4, "the_cell's_moment_μB": 2, "moment_on_the_guest_μB": 1.91, "highest_filled_orbital": {"eV": 0.01, "percent_on_the_guest": 38}, "lowest_empty_orbital": {"eV": 0.26, "percent_on_the_guest": 50}}, "0": {"nearest_atoms_Å": {"Se": [2.64, 2.64, 2.64, 2.72, 2.73, 2.73]}, "guest_off_its_site_Å": 0.26, "largest_move_of_a_host_atom_Å": 0.37, "the_cell's_moment_μB": 3, "moment_on_the_guest_μB": 2.47, "highest_filled_orbital": {"eV": 0.1, "percent_on_the_guest": 47}, "lowest_empty_orbital": {"eV": 1.12, "percent_on_the_guest": 4}}}}, "HSE06": {"moments_and_shares": "Hirshfeld's and Voronoi's, in our DFT code", "nearest_atoms_of_the_replaced_atom_Å": {"Se": [2.84, 2.84, 2.85, 3.06, 3.06, 3.07]}, "by_charge": {"+1": {"nearest_atoms_Å": {"Se": [2.54, 2.55, 2.63, 2.65, 2.66, 2.68]}, "guest_off_its_site_Å": 0.24, "largest_move_of_a_host_atom_Å": 0.42, "the_cell's_moment_μB": 2, "moment_on_the_guest_μB": 1.86, "highest_filled_orbital": {"eV": -0.09, "percent_on_the_guest": 17}, "lowest_empty_orbital": {"eV": 0.64, "percent_on_the_guest": 40}}, "0": {"nearest_atoms_Å": {"Se": [2.64, 2.64, 2.64, 2.69, 2.69, 2.69]}, "guest_off_its_site_Å": 0.27, "largest_move_of_a_host_atom_Å": 0.36, "the_cell's_moment_μB": 3, "moment_on_the_guest_μB": 2.48, "highest_filled_orbital": {"eV": -0.02, "percent_on_the_guest": 23}, "lowest_empty_orbital": {"eV": 1.39, "percent_on_the_guest": 2}}}}, "DD-RSH-CAM": {"moments_and_shares": "Hirshfeld's and Voronoi's, in our DFT code", "nearest_atoms_of_the_replaced_atom_Å": {"Se": [2.84, 2.84, 2.85, 3.07, 3.07, 3.07]}, "by_charge": {"0": {"nearest_atoms_Å": {"Se": [2.64, 2.64, 2.64, 2.7, 2.7, 2.7]}, "guest_off_its_site_Å": 0.28, "largest_move_of_a_host_atom_Å": 0.37, "the_cell's_moment_μB": 3, "moment_on_the_guest_μB": 2.53, "highest_filled_orbital": {"eV": -0.14, "percent_on_the_guest": 16}, "lowest_empty_orbital": {"eV": 1.29, "percent_on_the_guest": 2}}}}}, "structure": {"host": {"relaxed_in": "r²SCAN+rVV10", "relaxed_by": "our DFT code", "cell": {"a": 4.145, "c": 29.28}, "sites": [["Bi", "6c", 0, 0, 0.3994], ["Se", "3a", 0, 0, 0], ["Se", "6c", 0, 0, 0.2143]], "starting_structure": "a measured one from the Crystallography Open Database"}, "defect_in_r²SCAN+rVV10": {"supercell_vectors_Å": [[-10.362, 3.589, 0.0], [-4.145, -4.786, -9.76], [-6.217, -5.982, 9.76]], "the_16_nearest_atoms_from_the_guest_by_charge_Å": {"+3": [["Se", 0.03, 2.03, 1.34], ["Se", -1.75, -1.05, 1.35], ["Se", 1.8, -1.05, 1.35], ["Se", -1.81, 1.03, -1.69], ["Se", 0.02, -2.16, -1.68], ["Se", 1.86, 1.06, -1.71], ["Bi", -2.1, 3.57, 0.0], ["Bi", 4.15, 0.04, 0.03], ["Bi", -4.18, 0.03, 0.0], ["Bi", -2.03, -3.66, 0.01], ["Bi", 2.05, -3.65, 0.03], ["Bi", 2.16, 3.59, -0.02], ["Bi", 0.01, 2.36, -3.81], ["Bi", 2.06, -1.22, -3.8], ["Bi", -2.05, -1.23, -3.81], ["Se", 2.07, 1.18, 4.36]], "+2": [["Se", -1.76, -1.03, 1.41], ["Se", 0.02, 2.09, 1.4], ["Se", 1.81, -1.02, 1.42], ["Se", -1.84, 1.08, -1.67], ["Se", 0.02, -2.16, -1.68], ["Se", 1.87, 1.09, -1.68], ["Bi", -2.08, 3.57, 0.09], ["Bi", 2.04, -3.6, 0.09], ["Bi", -2.03, -3.61, 0.07], ["Bi", 4.14, 0.06, 0.08], ["Bi", -4.16, 0.05, 0.06], ["Bi", 2.13, 3.58, 0.07], ["Bi", 2.06, -1.2, -3.76], ["Bi", 0.01, 2.39, -3.76], ["Bi", -2.07, -1.2, -3.76], ["Se", -2.07, 1.19, 4.42]], "+1": [["Se", -1.79, -1.0, 1.52], ["Se", 1.81, -1.0, 1.52], ["Se", 0.0, 2.12, 1.57], ["Se", -1.87, 1.1, -1.59], ["Se", 1.87, 1.12, -1.6], ["Se", 0.02, -2.19, -1.59], ["Bi", 2.05, -3.56, 0.21], ["Bi", -2.05, -3.56, 0.21], ["Bi", -2.04, 3.57, 0.22], ["Bi", 2.06, 3.57, 0.22], ["Bi", 4.13, 0.06, 0.19], ["Bi", -4.15, 0.05, 0.19], ["Bi", 2.05, -1.2, -3.64], ["Bi", -2.08, -1.2, -3.65], ["Bi", 0.01, 2.42, -3.66], ["Se", 0.02, -4.75, 1.78]], "0": [["Se", -1.82, -1.04, 1.6], ["Se", 1.82, -1.05, 1.6], ["Se", -0.01, 2.11, 1.59], ["Se", 0.0, -2.22, -1.58], ["Se", -1.92, 1.11, -1.59], ["Se", 1.92, 1.12, -1.58], ["Bi", 2.05, 3.54, 0.26], ["Bi", -2.06, 3.54, 0.26], ["Bi", 4.09, -0.01, 0.26], ["Bi", -2.05, -3.55, 0.27], ["Bi", 2.06, -3.55, 0.27], ["Bi", -4.11, 0.0, 0.27], ["Bi", 2.06, -1.21, -3.59], ["Bi", -2.08, -1.21, -3.61], ["Bi", 0.0, 2.4, -3.62], ["Se", -0.02, 4.79, -1.68]]}}}, "notes": {"on all the methods": ["Charges from +3 to −3 were calculated, in a supercell of 50 atoms whose images lie 11.0 Å apart. There, at one mean-value k-point, away from Γ, VASP relaxed 53 defect structures with PBEsol, and then, with r²SCAN+rVV10, the best at each charge that the defect held. A relaxation stops, often at its first step in the second functional, once it is predicted to gain under 4 meV more in the first or 8 meV in the second (16 after its first step), and that gain is counted. One that runs out of steps may have up to 50 meV left. The size correction (after Kumagai and Oba) uses a static permittivity of 15 to 82 by axis. Of the structures in PBEsol, 16 began from random distortions, at charges of +3, +2, +1 and 0. Where PBEsol left other forms near the best there, the lowest few were relaxed in r²SCAN+rVV10 too. That stage found no clearly lower state that is counted. Since the first supercell's size can decide between close structures, one more of them, at a charge of +3, was relaxed in r²SCAN+rVV10 in a larger one too. No clearly lower state came of that.", "Only the nearest neighbours are listed, so longer bonds may be left out.", "Every value leaves out spin–orbit coupling, which in r²SCAN+rVV10 narrows the host's gap by 0.55 eV (91%).", "The host was relaxed with its symmetry kept. On a coarser k-mesh that both codes took, VASP's gap with the supercell's PAW files differs from our DFT code's in HSE06 by +0.001 eV (+0.1%), and in DD-RSH-CAM by +0.022 eV (+3.0%).", "DD-RSH-CAM's share of exact exchange comes from the electronic permittivity in r²SCAN, and wasn't made self-consistent. Fitted to the screening in the random-phase approximation on r²SCAN's bands, its inverse range is 1.19 Å⁻¹.", "Spin–orbit coupling closes the host's gap in r²SCAN, or nearly does, and may invert its bands, so that gap's change may understate how far the edges move.", "The search can still miss a lower structure. In 91 settled defects of a random sample, twelve further random starting structures at each charge that they held lowered the least energy at some Fermi level by over 0.1 eV in 11, in r²SCAN's first supercell. The median of those falls was 0.4 eV (17% of the gap), and the largest 1.9 eV. Counting unstable charges too, 27 of 424 states fell by over 0.1 eV. This record's values include no such further random structures.", "To scale any error here, 0.1 eV is 12% of this crystal's gap in HSE06. The tests and other runs of ours that the methods' notes cite mostly used earlier builds of the programs."], "on r²SCAN+rVV10": ["Aligned by the mean electrostatic potential, HSE06's valence-band top lies 0.17 eV below r²SCAN+rVV10's, and its conduction-band bottom 0.05 eV above r²SCAN+rVV10's, whose gap is 0.59 eV with the supercell's settings. Unless it is said below, a deep level stays put while those edges move, so its depth changes by that edge's shift.", "With r²SCAN+rVV10, VASP also relaxed the states that are stable or nearly so in a larger supercell, of 95 atoms whose images lie 14.3 Å apart, and corrected them likewise. That changed their energies by +0.50 eV at +3, +0.35 eV at +2, +0.35 eV at +2 with the electron trapped, +0.20 eV at +1 and +0.11 eV at 0. In that cell they and the perfect crystal were last relaxed with four k-points in place of one, which by itself changed their energies by up to 0.27 eV, except that a state with a trapped or a widely spread carrier kept one, and takes that change from a state without it. The results include those changes, while the structures and the relaxation that follows a capture are the first cell's. Any other charge takes the change of the nearest one that was repeated without a trapped carrier. Counting from the valence-band top, the first cell alone gave (+3/+2) at 0.24 eV; (+2/+1) at 0.25 eV; (+1/0) at 0.31 eV. A still larger cell might move (+3/+2), (+2/+1) and the formation energy by up to as much again, either way.", "At a charge of +3, it has 6 Se at 2.43 to 2.74 Å, where Bi had 6 Se at 2.85 to 3.08 Å. At a charge of +2, with one unpaired electron and 73% of the atoms' spin on one Mo, it has 6 Se at 2.48 to 2.74 Å, where Bi had 6 Se at 2.85 to 3.08 Å. At a charge of +1, with two unpaired electrons and 81% of the atoms' spin on one Mo, it has 6 Se at 2.56 to 2.71 Å, where Bi had 6 Se at 2.85 to 3.08 Å. At a charge of 0, with three unpaired electrons and 87% of the atoms' spin on one Mo, it has 6 Se at 2.64 to 2.73 Å, where Bi had 6 Se at 2.85 to 3.08 Å, and lies 0.3 Å off the site.", "At a charge of +1 the defect can capture an electron from the conduction-band bottom, which frees 0.59 eV. The atoms then move, by 2.2 amu^½ Å in mass-weighted distance, and give 0.19 eV to phonons, so the emission peaks at 0.40 eV. Of that relaxation, 0.07 eV is the correction for the cell's size, mostly for the ions' polarisation beyond it. The motion and its forces are only those within the cell. By the forces that set off that motion, the phonons' mean energy is 18 meV, and so the Huang–Rhys factor is 10. That makes the band 0.14 eV wide at half its height in the cold, and 0.24 eV at 300 K. The two states' parabolas cross 0.22 eV up, which is the classical barrier to capture without light. Any error in HSE06's gap passes into these energies. Stiff modes rule the phonons' mean energy, so the Huang–Rhys factor is a lower bound. This isn't the light of a transition within Mo's own d or f shells, which wasn't calculated. In our tests of an earlier version of this method in GaN, emission peaks were 0.15 to 0.9 eV too low, or 4 to 26% of its gap.", "Where Mo has a partly filled d or f shell, its levels are less sure, since r²SCAN misplaces such a shell. That near the valence-band top, and at so high a charge, (+3/+2) and (+2/+1) may not lie in the gap at all, given the error of the correction for the cell's size.", "No formation energy is given at a charge of −1 or −3, where the spin that lay lowest in PBEsol had some of its charge in a band, so that the one that was kept may be an excited state.", "The level (+3/+2) lies inside r²SCAN's own valence band, and would leave the gap if it moved with that edge to HSE06's. The level (+2/+1) lies inside r²SCAN's own valence band, and would leave the gap if it moved with that edge to HSE06's. The charges +2 and +1 are stable by 0.06 eV at most, which is within this method's error, so they may not all be stable.", "The chemical potentials rest on energies at 0 K in r²SCAN+rVV10, by our DFT code, of the elements, the host and any competing phases, each relaxed within its symmetry and searched for lower magnetic states in small cells. Those phases were picked from lists of known and predicted crystals by earlier calculations and learned potentials' estimates, so one may have been missed. Unmeasured cells that seem to be only the host with a little of the guest weren't counted."], "on HSE06": ["Our DFT code then relaxed the perfect cell and nine of the defect's structures in HSE06, on the same lattice but without dispersion forces. The perfect cell's atoms moved by up to 0.03 Å, which gained 0.04 eV, and the defect's structures were given the same moves beforehand. The valence-band top and the gap of 0.84 eV are HSE06's by our DFT code for the crystal's own cell, whose atoms were relaxed likewise, but on a k-mesh and with its symmetry kept. That widened the gap by 0.03 eV.", "At each structure's end our DFT code searched for a lower electronic state, with the net spin free. The atoms were held in that search, so it can miss a state that is lower only once they have moved. At a charge of −1 it found a state 1.26 eV lower, with a net moment of 2.0 μB, which isn't counted, since a carrier is in a band or a wide orbital there, which gains too much by exchange with itself in so small a cell. At a charge of −3 it found a state 0.41 eV lower, with a net moment of 2.0 μB, which isn't counted, since a carrier is in a band or a wide orbital there, which gains too much by exchange with itself in so small a cell.", "With r²SCAN+rVV10, VASP also relaxed the states that are stable or nearly so in a larger supercell, of 95 atoms whose images lie 14.3 Å apart, and corrected them likewise. That changed their energies by +0.50 eV at +3, +0.35 eV at +2, +0.20 eV at +1 and +0.11 eV at 0. In that cell they and the perfect crystal were last relaxed with four k-points in place of one, which by itself changed their energies by up to 0.27 eV, except that a state with a trapped or a widely spread carrier kept one, and takes that change from a state without it. HSE06 wasn't run in that cell, and its energies at those charges are given the same changes. A still larger cell might move a level by up to as much again, either way. Any other charge takes the change of the nearest one that was repeated without a trapped carrier. Where its own electron is spread and not trapped, that state takes the change of the one without it.", "As the Fermi level rises through the gap, the defect's charge goes from +1 to 0. (+1/0) lies 0.13 eV above the valence-band top and 0.70 eV below the conduction-band bottom. No negative state was found to be stable in the gap.", "Counting from the valence-band top, the study from r²SCAN+rVV10's energies, in HSE06's gap of 0.81 eV on r²SCAN's structure, has (+3/+2) at 0.08 eV; (+2/+1) at 0.10 eV; (+1/0) at 0.22 eV.", "At a charge of +1, with two unpaired electrons and 80% of the atoms' spin on one Mo, it has 6 Se at 2.54 to 2.68 Å, where Bi had 6 Se at 2.84 to 3.07 Å. At a charge of 0, with three unpaired electrons and 83% of the atoms' spin on one Mo, it has 6 Se at 2.64 to 2.69 Å, where Bi had 6 Se at 2.84 to 3.07 Å, and lies 0.3 Å off the site.", "The defect's own relaxation in HSE06 gained 0.05 eV at +3, 0.04 eV at +2, 0.03 eV at +1, 0.03 eV at 0, 0.07 eV at −1 and 0.04 eV at −3.", "Where Mo has a partly filled d or f shell, its levels are less sure, since its starting structures and spins come from semilocal functionals, and a hybrid too can misplace such a shell."], "on DD-RSH-CAM": ["Our DFT code then relaxed the perfect cell and nine of the defect's structures in DD-RSH-CAM, on the same lattice but without dispersion forces. The perfect cell's atoms moved by up to 0.01 Å, which gained 0.01 eV, and the defect's structures were given the same moves beforehand. The valence-band top and the gap of 0.75 eV are DD-RSH-CAM's by our DFT code for the crystal's own cell, whose atoms were relaxed likewise, but on a k-mesh and with its symmetry kept. That widened the gap by 0.02 eV. DD-RSH-CAM's share of exact exchange falls from 100% at short range to 6% at long range, which is the inverse of the crystal's electronic permittivity, and is half way between at 0.4 Å.", "At each structure's end our DFT code searched for a lower electronic state, with the net spin free. The atoms were held in that search, so it can miss a state that is lower only once they have moved. At a charge of −1 it found a state 1.41 eV lower, with a net moment of 2.0 μB, which isn't counted, since a carrier is in a band or a wide orbital there, which gains too much by exchange with itself in so small a cell. At a charge of −3 it found a state 0.53 eV lower, with a net moment of 2.0 μB, which isn't counted, since a carrier is in a band or a wide orbital there, which gains too much by exchange with itself in so small a cell.", "With r²SCAN+rVV10, VASP also relaxed the states that are stable or nearly so in a larger supercell, of 95 atoms whose images lie 14.3 Å apart, and corrected them likewise. That changed their energies by +0.50 eV at +3, +0.35 eV at +2, +0.20 eV at +1 and +0.11 eV at 0. In that cell they and the perfect crystal were last relaxed with four k-points in place of one, which by itself changed their energies by up to 0.27 eV, except that a state with a trapped or a widely spread carrier kept one, and takes that change from a state without it. DD-RSH-CAM wasn't run in that cell, and its energies at those charges are given the same changes. A still larger cell might move a level by up to as much again, either way. Any other charge takes the change of the nearest one that was repeated without a trapped carrier. Where its own electron is spread and not trapped, that state takes the change of the one without it.", "The defect is neutral at every Fermi level, with no level found in the gap. No positive state was found to be stable in the gap (though the crossing (+1/0) lies only 0.02 eV inside the valence band). No negative state was found to be stable in the gap.", "Counting from the valence-band top, the study from r²SCAN+rVV10's energies, in HSE06's gap of 0.8 eV, has (+3/+2) at 0.08 eV; (+2/+1) at 0.10 eV; (+1/0) at 0.22 eV. That puts (+3/+2) 0.72 eV, (+2/+1) 0.71 eV and (+1/0) 0.59 eV below HSE06's conduction-band bottom.", "At a charge of 0, with three unpaired electrons and 84% of the atoms' spin on one Mo, it has 6 Se at 2.64 to 2.70 Å, where Bi had 6 Se at 2.85 to 3.08 Å, and lies 0.3 Å off the site.", "The defect's own relaxation in DD-RSH-CAM gained 0.05 eV at +3, 0.04 eV at +2, 0.03 eV at +1, 0.03 eV at 0, 0.06 eV at −1 and 0.04 eV at −3.", "Where Mo has a partly filled d or f shell, its levels are less sure, since its starting structures and spins come from semilocal functionals, and a hybrid too can misplace such a shell."]}, "run_times": ["HSE06 single point, with a search for lower states, in our DFT code (50 atoms): 181 s on 8 vCPUs (AMD EPYC).", "HSE06 relaxation, with a search for lower states, in our DFT code, 10 runs (50 atoms): 203 to 3,154 s each on 8 vCPUs (AMD EPYC, Intel Xeon).", "HSE06 band edges of the host in our DFT code (5 atoms): 5 s on 16 vCPUs (AMD EPYC).", "HSE06 relaxation of the host's own cell in our DFT code (5 atoms): 45 s on 8 vCPUs (Intel Xeon).", "HSE06 band edges of the host in our DFT code (5 atoms): 14 s on 8 vCPUs (AMD EPYC).", "DD-RSH-CAM single point, with a search for lower states, in our DFT code (50 atoms): 342 s on 8 vCPUs (AMD EPYC).", "DD-RSH-CAM relaxation, with a search for lower states, in our DFT code, 10 runs (50 atoms): 187 to 4,849 s each on 8 vCPUs (AMD EPYC, Intel Xeon).", "DD-RSH-CAM band edges of the host in our DFT code, 2 runs (5 atoms): 8 to 17 s each on 16 vCPUs (AMD EPYC, Intel Xeon).", "DD-RSH-CAM relaxation of the host's own cell in our DFT code (5 atoms): 32 s on 8 vCPUs (AMD EPYC).", "HSE06 single point of a reference in our DFT code, 2 runs (1 to 2 atoms): 11 to 16 s each on 8 vCPUs (AMD EPYC).", "r²SCAN+rVV10 single point, with a search for lower states, in our DFT code, 5 runs (50 atoms): 86 to 354 s each on 8 vCPUs (AMD EPYC, Intel Xeon).", "r²SCAN+rVV10 single point of a reference in our DFT code, 2 runs (1 to 2 atoms): 4 to 14 s each on 8 vCPUs (AMD EPYC, Intel Xeon).", "G₀W₀ of the host in our DFT code (5 atoms): 35 s on 16 vCPUs (AMD EPYC).", "G₀W₀ of a doped supercell in our DFT code (50 atoms): 90 s on 16 vCPUs (Intel Xeon)."]}